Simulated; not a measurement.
{"series": "Ions by the loss of X from Ga(OtBu)X2, in the gas", "what_changes": "the ligand X", "about": "These values are gathered from the members' own records, and the series may have further members that aren't given here. A pair of members is compared in the methods that have both. The methods disagree on it if two put it in opposite orders, each by more than any stated margin, and it's otherwise too close to tell if one is within that margin. Signs are counted likewise. A percentage is null where the mean size is within the margin. Agreement between methods doesn't show that they're right.", "quantities": [{"quantity": "the threshold at 0 K of dissociative attachment, with the electron on what is lost, in eV", "methods_and_checks": ["A threshold is the least energy that an electron has to bring for the parts at rest, with no barrier or resonance calculated, and a negative one means that the step gives out energy. Single points in PySCF, in a triple-zeta basis with diffuse functions (quadruple zeta for CCSD(T)), on ωB97X-D3(BJ) structures, with a shared spin–orbit shift and, unless the value is vertical, zero-point energy. A member may never have been made. Each ion has the lowest form that any start reached. Other isomers weren't searched for, and may lie lower. Thresholds of attachment aren't checked against measurements."], "members": [{"member": "e⁻ + GaH2(OtBu) → GaH(OtBu) + H⁻ (X = H)", "ωB97M-V": 2.57, "PBE0-D3(BJ)": 2.6, "r²SCAN-D4": 2.52, "B2GP-PLYP-D3(BJ)": 2.76, "CCSD(T)": 2.66}, {"member": "e⁻ + GaMe2(OtBu) → GaMe(OtBu) + CH3⁻ (X = Me)", "ωB97M-V": 3.11, "PBE0-D3(BJ)": 3.11, "r²SCAN-D4": 3.0, "B2GP-PLYP-D3(BJ)": 3.14}, {"member": "e⁻ + GaCl2(OtBu) → GaCl(OtBu) + Cl⁻ (X = Cl)", "ωB97M-V": 0.61, "PBE0-D3(BJ)": 0.6, "r²SCAN-D4": 0.55, "B2GP-PLYP-D3(BJ)": 0.67}], "agreement": {"margin": 0.05, "all methods": {"on_each_member's_sign": {"agree": 3, "disagree": 0}, "on_each_pair's_order": {"agree": 3, "disagree": 0}}, "PBE0-D3(BJ) against ωB97M-V": {"on_each_member's_sign": {"agree": 3, "disagree": 0}, "on_each_pair's_order": {"agree": 3, "disagree": 0}, "mean_difference": 0.00667, "mean_absolute_difference_as_percent_of_the_mean_size": 0.6, "mean_absolute_difference_in_changes_between_members_as_percent_of_their_mean_size": 1.6}, "r²SCAN-D4 against ωB97M-V": {"on_each_member's_sign": {"agree": 3, "disagree": 0}, "on_each_pair's_order": {"agree": 3, "disagree": 0}, "mean_difference": -0.0733, "mean_absolute_difference_as_percent_of_the_mean_size": 3.5, "mean_absolute_difference_in_changes_between_members_as_percent_of_their_mean_size": 2.4}, "B2GP-PLYP-D3(BJ) against ωB97M-V": {"on_each_member's_sign": {"agree": 3, "disagree": 0}, "on_each_pair's_order": {"agree": 3, "disagree": 0}, "mean_difference": 0.0933, "mean_absolute_difference_as_percent_of_the_mean_size": 4.5, "mean_absolute_difference_in_changes_between_members_as_percent_of_their_mean_size": 6.4}}}, {"quantity": "the threshold at 0 K of dissociative ionisation, in eV", "methods_and_checks": ["A threshold is the least energy that an electron has to bring for the parts at rest, with no barrier or resonance calculated, and a negative one means that the step gives out energy. Single points in PySCF, in a triple-zeta basis with diffuse functions (quadruple zeta for CCSD(T)), on ωB97X-D3(BJ) structures, with a shared spin–orbit shift and, unless the value is vertical, zero-point energy. A member may never have been made. Each ion has the lowest form that any start reached. Other isomers weren't searched for, and may lie lower. The check that follows covers only the members that are marked as within it. On 16 measured thresholds of dissociative ionisation (of halomethanes, three hydrides and three carbonyls), ωB97M-V is off by a mean of 0.25 eV (2.1%), which passes the limit of 3% that was set beforehand, as do its trends."], "members": [{"member": "e⁻ + GaH2(OtBu) → GaH(OtBu)⁺ + H + 2 e⁻ (X = H)", "ωB97M-V": 10.01, "PBE0-D3(BJ)": 9.89, "r²SCAN-D4": 9.97, "B2GP-PLYP-D3(BJ)": 9.94, "CCSD(T)": 10.09}, {"member": "e⁻ + GaMe2(OtBu) → GaMe(OtBu)⁺ + CH3 + 2 e⁻ (X = Me)", "ωB97M-V": 9.42, "PBE0-D3(BJ)": 9.31, "r²SCAN-D4": 9.21, "B2GP-PLYP-D3(BJ)": 9.32}], "agreement": {"margin": 0.05, "all methods": {"on_each_member's_sign": {"agree": 2, "disagree": 0}, "on_each_pair's_order": {"agree": 1, "disagree": 0}}, "PBE0-D3(BJ) against ωB97M-V": {"on_each_member's_sign": {"agree": 2, "disagree": 0}, "on_each_pair's_order": {"agree": 1, "disagree": 0}, "mean_difference": -0.115, "mean_absolute_difference_as_percent_of_the_mean_size": 1.2, "mean_absolute_difference_in_changes_between_members_as_percent_of_their_mean_size": 1.7}, "r²SCAN-D4 against ωB97M-V": {"on_each_member's_sign": {"agree": 2, "disagree": 0}, "on_each_pair's_order": {"agree": 1, "disagree": 0}, "mean_difference": -0.125, "mean_absolute_difference_as_percent_of_the_mean_size": 1.3, "mean_absolute_difference_in_changes_between_members_as_percent_of_their_mean_size": 28.8}, "B2GP-PLYP-D3(BJ) against ωB97M-V": {"on_each_member's_sign": {"agree": 2, "disagree": 0}, "on_each_pair's_order": {"agree": 1, "disagree": 0}, "mean_difference": -0.085, "mean_absolute_difference_as_percent_of_the_mean_size": 0.9, "mean_absolute_difference_in_changes_between_members_as_percent_of_their_mean_size": 5.1}}}, {"quantity": "the threshold at 0 K of dissociative attachment, with the electron on what remains, in eV", "methods_and_checks": ["A threshold is the least energy that an electron has to bring for the parts at rest, with no barrier or resonance calculated, and a negative one means that the step gives out energy. Single points in PySCF, in a triple-zeta basis with diffuse functions (quadruple zeta for CCSD(T)), on ωB97X-D3(BJ) structures, with a shared spin–orbit shift and, unless the value is vertical, zero-point energy. A member may never have been made. Each ion has the lowest form that any start reached. Other isomers weren't searched for, and may lie lower. Thresholds of attachment aren't checked against measurements."], "members": [{"member": "e⁻ + GaH2(OtBu) → GaH(OtBu)⁻ + H (X = H)", "ωB97M-V": 1.77, "PBE0-D3(BJ)": 1.73, "r²SCAN-D4": 1.78, "B2GP-PLYP-D3(BJ)": 1.83, "CCSD(T)": 1.82}, {"member": "e⁻ + GaMe2(OtBu) → GaMe(OtBu)⁻ + CH3 (X = Me)", "ωB97M-V": 1.71, "PBE0-D3(BJ)": 1.71, "r²SCAN-D4": 1.54, "B2GP-PLYP-D3(BJ)": 1.73}], "agreement": {"margin": 0.05, "all methods": {"on_each_member's_sign": {"agree": 2, "disagree": 0}, "on_each_pair's_order": {"agree": 0, "disagree": 0, "too_close_to_tell": 1}}, "PBE0-D3(BJ) against ωB97M-V": {"on_each_member's_sign": {"agree": 2, "disagree": 0}, "on_each_pair's_order": {"agree": 0, "disagree": 0, "too_close_to_tell": 1}, "mean_difference": -0.02, "mean_absolute_difference_as_percent_of_the_mean_size": 1.1, "mean_absolute_difference_in_changes_between_members_as_percent_of_their_mean_size": 66.7}, "r²SCAN-D4 against ωB97M-V": {"on_each_member's_sign": {"agree": 2, "disagree": 0}, "on_each_pair's_order": {"agree": 1, "disagree": 0}, "mean_difference": -0.08, "mean_absolute_difference_as_percent_of_the_mean_size": 5.2, "mean_absolute_difference_in_changes_between_members_as_percent_of_their_mean_size": 300.0}, "B2GP-PLYP-D3(BJ) against ωB97M-V": {"on_each_member's_sign": {"agree": 2, "disagree": 0}, "on_each_pair's_order": {"agree": 1, "disagree": 0}, "mean_difference": 0.04, "mean_absolute_difference_as_percent_of_the_mean_size": 2.3, "mean_absolute_difference_in_changes_between_members_as_percent_of_their_mean_size": 66.7}}}]}